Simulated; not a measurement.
{"material": "amorphous Sc₀.₆Hf₀.₄O₁.₇ on 4H-SiC", "family": "amorphous insulators on GaN and silicon carbide", "design": {"channel": "4H-SiC", "host": "Sc", "guest": "Hf", "share": 0.4, "nitrogen": 0}, "what": "one periodic stack of amorphous Sc₀.₆Hf₀.₄O₁.₇ and 4H-SiC(0001), with two interfaces", "formula": "Hf15Sc22C120H24O75Si120", "method": "Quenched from the melt with the learned potential PET-MAD, and partly relaxed in r²SCAN with the channel's inner planes held. The barriers use this stack's line-up, HSE06 edges for the channel, and dielectric-dependent PBE0 edges for the vibrating glass. The channel is two mirrored halves, whose backs are capped with hydrogen and face each other across a gap.", "check_against_measurements": {"summary": "Barriers for holes were compared with 18 photoemission values from three groups, mostly of simple oxides on GaN. A change of insulator within one group's values was 0.63 eV off, against 1.03 eV for predicting no change, but among the metal oxides alone it was hardly better than predicting no change. Barriers for electrons failed the same check (1.6 eV off, no better than no change), and oxynitrides, the interface's own dipole and the other properties are unchecked.", "properties": {"barrier for holes": {"bar": "missed, with an error in a change of 0.63 eV, where 0.5 was allowed and predicting no change gives 1.03", "least_change_taken_as_resolved": "0.65 eV"}}, "failed": {"barrier for electrons": "an error in a change of 1.63 eV, against a bar of 0.50 and 1.60 for predicting no change"}}, "known_limit": "Against 12 measured cases on GaN and SiC, ten of this method's conduction edges were within about 0.8 eV, as often high as low. MgO's was about 3 eV too low, and that of an oxide of Al and Ti 1.5 eV too high. So a change in the barrier for electrons between insulators was no better than predicting none.", "caveats": ["By our own rule, a cell is partly crystallised if its cations' strongest Bragg peak is over half a perfect crystal's. Glassy ones have 0.15 to 0.4 of it, and some lie between.", "The hybrid's gaps of these glasses can miss those of real films by about 2 eV either way. Silica's is 9.9 eV against a measured 8.9 (Afanas'ev and Stesmans, 2000), and MgO's barriers on GaN are 2.3 eV for holes and 0.1 for electrons, against a measured 1.2 and 2.8 (Supardan and colleagues, 2019)."], "quench_ps": 13.8, "partly_crystallised": false, "strongest_bragg_peak_of_the_cations": 0.277, "barriers_ev": {"electrons": 1.302, "holes": 1.663}, "r2scan_gap_at_one_k_point_ev": 2.026, "largest_force_left_ev_angstrom": 0.088, "structure_from_learned_potential": {"lattice_angstrom": [[9.228, 5.328, 0.0], [-9.228, 5.328, 0.0], [0.0, 0.0, 46.352]], "sites_fractional": [["Si", 0.0013, 0.5018, 0.5911], ["Si", 0.1662, 0.8371, 0.5913], ["Si", 0.001, 0.0015, 0.5912], ["Si", 0.1716, 0.3382, 0.5924], ["Si", 0.3339, 0.67, 0.5921], ["Si", 0.3351, 0.1728, 0.59], ["Si", 0.5013, 0.5044, 0.5905], ["Si", 0.6682, 0.8358, 0.5915], ["Si", 0.4981, 0.003, 0.5909], ["Si", 0.6678, 0.336, 0.5908], ["Si", 0.8319, 0.6676, 0.591], ["Si", 0.8359, 0.1693, 0.5933], ["C", 0.1675, 0.6702, 0.5783], ["C", 0.3324, 0.0035, 0.5774], ["C", 0.1673, 0.1701, 0.578], ["C", 0.3345, 0.5041, 0.5777], ["C", 0.5007, 0.836, 0.5783], ["C", 0.5018, 0.3374, 0.5773], ["C", 0.6671, 0.6697, 0.5774], ["C", 0.8342, 0.0028, 0.5784], ["C", 0.6683, 0.1679, 0.5784], ["C", 0.835, 0.5023, 0.5775], ["C", 0.9998, 0.8344, 0.5776], ["C", 0.0024, 0.3348, 0.5786], ["Si", 0.1667, 0.6672, 0.5372], ["Si", 0.333, 0.0005, 0.5367], ["Si", 0.1665, 0.1675, 0.537], ["Si", 0.3331, 0.5007, 0.537], ["Si", 0.5001, 0.8336, 0.5372], ["Si", 0.5003, 0.334, 0.5366], ["Si", 0.6667, 0.6674, 0.5368], ["Si", 0.8333, 0.0007, 0.5373], ["Si", 0.6673, 0.1666, 0.5373], ["Si", 0.8338, 0.5004, 0.5369], ["Si", 0.9999, 0.8334, 0.5369], ["Si", 0.0003, 0.3332, 0.5374], ["C", 0.1667, 0.5, 0.5234], ["C", 0.3333, 0.8333, 0.5234], ["C", 0.1667, 1.0, 0.5234], ["C", 0.3333, 0.3333, 0.5234], ["C", 0.5, 0.6667, 0.5234], ["C", 0.5, 0.1667, 0.5234], ["C", 0.6667, 0.5, 0.5234], ["C", 0.8333, 0.8333, 0.5234], ["C", 0.6667, 1.0, 0.5234], ["C", 0.8333, 0.3333, 0.5234], ["C", 0.0, 0.6667, 0.5234], ["C", 0.0, 0.1667, 0.5234], ["Si", 0.1667, 0.5, 0.4826], ["Si", 0.3333, 0.8333, 0.4826], ["Si", 0.1667, 1.0, 0.4826], ["Si", 0.3333, 0.3333, 0.4826], ["Si", 0.5, 0.6667, 0.4826], ["Si", 0.5, 0.1667, 0.4826], ["Si", 0.6667, 0.5, 0.4826], ["Si", 0.8333, 0.8333, 0.4826], ["Si", 0.6667, 1.0, 0.4826], ["Si", 0.8333, 0.3333, 0.4826], ["Si", 0.0, 0.6667, 0.4826], ["Si", 0.0, 0.1667, 0.4826], ["C", 0.1667, 0.6667, 0.469], ["C", 0.3333, 0.0, 0.469], ["C", 0.1667, 0.1667, 0.469], ["C", 0.3333, 0.5, 0.469], ["C", 0.5, 0.8333, 0.469], ["C", 0.5, 0.3333, 0.469], ["C", 0.6667, 0.6667, 0.469], ["C", 0.8333, 0.0, 0.469], ["C", 0.6667, 0.1667, 0.469], ["C", 0.8333, 0.5, 0.469], ["C", 0.0, 0.8333, 0.469], ["C", 0.0, 0.3333, 0.469], ["Si", 0.1667, 0.6667, 0.4282], ["Si", 0.3333, 0.0, 0.4282], ["Si", 0.1667, 0.1667, 0.4282], ["Si", 0.3333, 0.5, 0.4282], ["Si", 0.5, 0.8333, 0.4282], ["Si", 0.5, 0.3333, 0.4282], ["Si", 0.6667, 0.6667, 0.4282], ["Si", 0.8333, 0.0, 0.4282], ["Si", 0.6667, 0.1667, 0.4282], ["Si", 0.8333, 0.5, 0.4282], ["Si", 0.0, 0.8333, 0.4282], ["Si", 0.0, 0.3333, 0.4282], ["C", 1.0, 0.5, 0.4148], ["C", 0.1667, 0.8333, 0.4148], ["C", 0.0, 0.0, 0.4148], ["C", 0.1667, 0.3333, 0.4148], ["C", 0.3333, 0.6667, 0.4148], ["C", 0.3333, 0.1667, 0.4148], ["C", 0.5, 0.5, 0.4148], ["C", 0.6667, 0.8333, 0.4148], ["C", 0.5, 1.0, 0.4148], ["C", 0.6667, 0.3333, 0.4148], ["C", 0.8333, 0.6667, 0.4148], ["C", 0.8333, 0.1667, 0.4148], ["Si", 1.0, 0.5, 0.3739], ["Si", 0.1667, 0.8333, 0.3739], ["Si", 0.0, 0.0, 0.3739], ["Si", 0.1667, 0.3333, 0.3739], ["Si", 0.3333, 0.6667, 0.3739], ["Si", 0.3333, 0.1667, 0.3739], ["Si", 0.5, 0.5, 0.3739], ["Si", 0.6667, 0.8333, 0.3739], ["Si", 0.5, 1.0, 0.3739], ["Si", 0.6667, 0.3333, 0.3739], ["Si", 0.8333, 0.6667, 0.3739], ["Si", 0.8333, 0.1667, 0.3739], ["C", 0.1667, 0.6667, 0.3603], ["C", 0.3333, 0.0, 0.3603], ["C", 0.1667, 0.1667, 0.3603], ["C", 0.3333, 0.5, 0.3603], ["C", 0.5, 0.8333, 0.3603], ["C", 0.5, 0.3333, 0.3603], ["C", 0.6667, 0.6667, 0.3603], ["C", 0.8333, 0.0, 0.3603], ["C", 0.6667, 0.1667, 0.3603], ["C", 0.8333, 0.5, 0.3603], ["C", 0.0, 0.8333, 0.3603], ["C", 0.0, 0.3333, 0.3603], ["H", 0.1667, 0.6667, 0.3372], ["H", 0.3333, 0.0, 0.3372], ["H", 0.1667, 0.1667, 0.3372], ["H", 0.3333, 0.5, 0.3372], ["H", 0.5, 0.8333, 0.3372], ["H", 0.5, 0.3333, 0.3372], ["H", 0.6667, 0.6667, 0.3372], ["H", 0.8333, 0.0, 0.3372], ["H", 0.6667, 0.1667, 0.3372], ["H", 0.8333, 0.5, 0.3372], ["H", 0.0, 0.8333, 0.3372], ["H", 0.0, 0.3333, 0.3372], ["Si", 0.9998, 0.5021, 0.9994], ["Si", 0.168, 0.8352, 0.9994], ["Si", 0.0006, 0.0011, 0.0079], ["Si", 0.1639, 0.3368, 0.0002], ["Si", 0.33, 0.6702, 0.9993], ["Si", 0.3352, 0.1686, 0.0003], ["Si", 0.4965, 0.5017, 0.9996], ["Si", 0.6669, 0.8319, 0.9986], ["Si", 0.4978, 0.0006, 0.9976], ["Si", 0.6669, 0.3319, 0.999], ["Si", 0.8313, 0.6649, 0.9992], ["Si", 0.8334, 0.1712, 0.9978], ["C", 0.1655, 0.6689, 0.0136], ["C", 0.3335, 0.0017, 0.0133], ["C", 0.1679, 0.1691, 0.0137], ["C", 0.3313, 0.5032, 0.0135], ["C", 0.5014, 0.8353, 0.0121], ["C", 0.5007, 0.3359, 0.013], ["C", 0.6657, 0.6669, 0.0131], ["C", 0.8325, 0.0015, 0.0122], ["C", 0.665, 0.1647, 0.0128], ["C", 0.8319, 0.5003, 0.0131], ["C", 0.9995, 0.8331, 0.0134], ["C", 0.9979, 0.334, 0.0136], ["Si", 0.1668, 0.6668, 0.0541], ["Si", 0.3343, 0.0004, 0.054], ["Si", 0.1677, 0.1677, 0.0552], ["Si", 0.333, 0.5012, 0.0541], ["Si", 0.5002, 0.8337, 0.0535], ["Si", 0.5008, 0.334, 0.054], ["Si", 0.6659, 0.6661, 0.054], ["Si", 0.8321, 0.0003, 0.0546], ["Si", 0.6663, 0.1664, 0.0536], ["Si", 0.8326, 0.4995, 0.0539], ["Si", 0.0, 0.8323, 0.055], ["Si", 0.9994, 0.334, 0.054], ["C", 0.1667, 0.5, 0.0678], ["C", 0.3333, 0.8333, 0.0678], ["C", 0.1667, 1.0, 0.0678], ["C", 0.3333, 0.3333, 0.0678], ["C", 0.5, 0.6667, 0.0678], ["C", 0.5, 0.1667, 0.0678], ["C", 0.6667, 0.5, 0.0678], ["C", 0.8333, 0.8333, 0.0678], ["C", 0.6667, 1.0, 0.0678], ["C", 0.8333, 0.3333, 0.0678], ["C", 0.0, 0.6667, 0.0678], ["C", 0.0, 0.1667, 0.0678], ["Si", 0.1667, 0.5, 0.1086], ["Si", 0.3333, 0.8333, 0.1086], ["Si", 0.1667, 1.0, 0.1086], ["Si", 0.3333, 0.3333, 0.1086], ["Si", 0.5, 0.6667, 0.1086], ["Si", 0.5, 0.1667, 0.1086], ["Si", 0.6667, 0.5, 0.1086], ["Si", 0.8333, 0.8333, 0.1086], ["Si", 0.6667, 1.0, 0.1086], ["Si", 0.8333, 0.3333, 0.1086], ["Si", 0.0, 0.6667, 0.1086], ["Si", 0.0, 0.1667, 0.1086], ["C", 0.1667, 0.6667, 0.1222], ["C", 0.3333, 0.0, 0.1222], ["C", 0.1667, 0.1667, 0.1222], ["C", 0.3333, 0.5, 0.1222], ["C", 0.5, 0.8333, 0.1222], ["C", 0.5, 0.3333, 0.1222], ["C", 0.6667, 0.6667, 0.1222], ["C", 0.8333, 0.0, 0.1222], ["C", 0.6667, 0.1667, 0.1222], ["C", 0.8333, 0.5, 0.1222], ["C", 0.0, 0.8333, 0.1222], ["C", 0.0, 0.3333, 0.1222], ["Si", 0.1667, 0.6667, 0.163], ["Si", 0.3333, 0.0, 0.163], ["Si", 0.1667, 0.1667, 0.163], ["Si", 0.3333, 0.5, 0.163], ["Si", 0.5, 0.8333, 0.163], ["Si", 0.5, 0.3333, 0.163], ["Si", 0.6667, 0.6667, 0.163], ["Si", 0.8333, 0.0, 0.163], ["Si", 0.6667, 0.1667, 0.163], ["Si", 0.8333, 0.5, 0.163], ["Si", 0.0, 0.8333, 0.163], ["Si", 0.0, 0.3333, 0.163], ["C", 1.0, 0.5, 0.1764], ["C", 0.1667, 0.8333, 0.1764], ["C", 0.0, 0.0, 0.1764], ["C", 0.1667, 0.3333, 0.1764], ["C", 0.3333, 0.6667, 0.1764], ["C", 0.3333, 0.1667, 0.1764], ["C", 0.5, 0.5, 0.1764], ["C", 0.6667, 0.8333, 0.1764], ["C", 0.5, 1.0, 0.1764], ["C", 0.6667, 0.3333, 0.1764], ["C", 0.8333, 0.6667, 0.1764], ["C", 0.8333, 0.1667, 0.1764], ["Si", 1.0, 0.5, 0.2173], ["Si", 0.1667, 0.8333, 0.2173], ["Si", 0.0, 0.0, 0.2173], ["Si", 0.1667, 0.3333, 0.2173], ["Si", 0.3333, 0.6667, 0.2173], ["Si", 0.3333, 0.1667, 0.2173], ["Si", 0.5, 0.5, 0.2173], ["Si", 0.6667, 0.8333, 0.2173], ["Si", 0.5, 1.0, 0.2173], ["Si", 0.6667, 0.3333, 0.2173], ["Si", 0.8333, 0.6667, 0.2173], ["Si", 0.8333, 0.1667, 0.2173], ["C", 0.1667, 0.6667, 0.2309], ["C", 0.3333, 0.0, 0.2309], ["C", 0.1667, 0.1667, 0.2309], ["C", 0.3333, 0.5, 0.2309], ["C", 0.5, 0.8333, 0.2309], ["C", 0.5, 0.3333, 0.2309], ["C", 0.6667, 0.6667, 0.2309], ["C", 0.8333, 0.0, 0.2309], ["C", 0.6667, 0.1667, 0.2309], ["C", 0.8333, 0.5, 0.2309], ["C", 0.0, 0.8333, 0.2309], ["C", 0.0, 0.3333, 0.2309], ["H", 0.1667, 0.6667, 0.254], ["H", 0.3333, 0.0, 0.254], ["H", 0.1667, 0.1667, 0.254], ["H", 0.3333, 0.5, 0.254], ["H", 0.5, 0.8333, 0.254], ["H", 0.5, 0.3333, 0.254], ["H", 0.6667, 0.6667, 0.254], ["H", 0.8333, 0.0, 0.254], ["H", 0.6667, 0.1667, 0.254], ["H", 0.8333, 0.5, 0.254], ["H", 0.0, 0.8333, 0.254], ["H", 0.0, 0.3333, 0.254], ["O", 0.3319, 0.6867, 0.9638], ["O", 0.245, 0.9918, 0.7416], ["Sc", 0.6377, 0.4913, 0.8936], ["Hf", 0.8798, 0.0172, 0.6579], ["O", 0.5424, 0.1551, 0.7338], ["O", 0.4557, 0.8459, 0.7277], ["Sc", 0.2053, 0.1121, 0.7145], ["Sc", 0.989, 0.5357, 0.7141], ["Sc", 0.1064, 0.0329, 0.8218], ["Hf", 0.8187, 0.3618, 0.6555], ["Hf", 0.3104, 0.3302, 0.9371], ["O", 0.0301, 0.5809, 0.8438], ["Sc", 0.7929, 0.8947, 0.8702], ["O", 0.6956, 0.9915, 0.6751], ["O", 0.8659, 0.8627, 0.8334], ["O", 0.6755, 0.827, 0.9628], ["O", 0.6654, 0.3166, 0.9639], ["O", 0.9986, 0.3837, 0.903], ["O", 0.1677, 0.8363, 0.9648], ["O", 0.7815, 0.6052, 0.8044], ["O", 0.56, 0.4638, 0.6791], ["Sc", 0.4924, 0.1741, 0.9389], ["O", 0.5857, 0.7667, 0.8526], ["O", 0.6479, 0.6858, 0.9094], ["Hf", 0.0164, 0.2581, 0.7154], ["Hf", 0.448, 0.779, 0.7699], ["Hf", 0.7763, 0.4507, 0.779], ["O", 0.4724, 0.3177, 0.9152], ["O", 0.1446, 0.218, 0.7407], ["O", 0.4246, 0.3075, 0.7428], ["O", 0.3564, 0.1888, 0.6814], ["O", 0.3401, 0.1835, 0.626], ["O", 0.4811, 0.5055, 0.9643], ["Sc", 0.2643, 0.847, 0.7104], ["Sc", 0.065, 0.2655, 0.8822], ["Hf", 0.3247, 0.0198, 0.6531], ["O", 0.7803, 0.4648, 0.7355], ["O", 0.3315, 0.6728, 0.6276], ["O", 0.0635, 0.8501, 0.7994], ["Sc", 0.5074, 0.8463, 0.6533], ["O", 0.2637, 0.4197, 0.6828], ["Hf", 0.4185, 0.6186, 0.876], ["O", 0.3189, 0.008, 0.913], ["O", 0.6675, 0.8344, 0.6274], ["O", 0.2915, 0.1782, 0.7993], ["O", 0.1859, 0.1735, 0.8566], ["O", 0.8854, 0.1016, 0.8706], ["O", 0.8241, 0.6666, 0.6261], ["Sc", 0.8667, 0.3475, 0.9388], ["O", 0.3935, 0.5855, 0.7496], ["O", 0.843, 0.8208, 0.6722], ["O", 0.4622, 0.4991, 0.8014], ["Sc", 0.1818, 0.8199, 0.773], ["O", 0.6728, 0.2476, 0.6856], ["O", 0.111, 0.7156, 0.907], ["O", 0.8337, 0.1753, 0.9631], ["O", 0.1953, 0.3532, 0.6279], ["O", 0.949, 0.449, 0.7903], ["Sc", 0.1653, 0.5037, 0.6543], ["O", 0.1528, 0.1861, 0.9115], ["Hf", 0.9451, 0.7148, 0.8348], ["O", 0.9484, 0.9032, 0.9029], ["O", 0.1575, 0.9124, 0.6822], ["O", 0.5045, 0.6912, 0.6773], ["Sc", 0.9813, 0.7589, 0.6572], ["Sc", 0.3324, 0.3595, 0.8314], ["Hf", 0.1562, 0.0155, 0.8905], ["O", 0.0032, 0.4954, 0.6267], ["O", 0.4892, 0.4795, 0.8624], ["O", 0.1189, 0.9037, 0.8537], ["Sc", 0.5866, 0.3447, 0.7126], ["Sc", 0.4866, 0.6776, 0.9393], ["O", 0.8432, 0.1729, 0.6291], ["O", 0.4791, 0.9985, 0.9622], ["O", 0.6088, 0.2757, 0.7912], ["O", 0.8229, 0.6201, 0.8693], ["Hf", 0.4276, 0.1474, 0.7705], ["O", 0.8402, 0.6786, 0.9645], ["O", 0.6218, 0.8139, 0.788], ["O", 0.2366, 0.4849, 0.853], ["O", 0.9969, 0.4994, 0.9648], ["O", 0.8154, 0.1437, 0.7281], ["O", 0.4303, 0.9577, 0.68], ["O", 0.8946, 0.5596, 0.6754], ["O", 0.4766, 0.9958, 0.6262], ["Sc", 0.3475, 0.6021, 0.7088], ["O", 0.1693, 0.3288, 0.9658], ["O", 0.6736, 0.3376, 0.6256], ["O", 0.42, 0.7673, 0.9077], ["O", 0.1662, 0.8503, 0.6273], ["Hf", 0.1221, 0.5035, 0.8144], ["O", 0.0991, 0.7117, 0.7367], ["Sc", 0.6539, 0.6551, 0.6571], ["Sc", 0.9628, 0.5432, 0.8872], ["Hf", 0.2775, 0.814, 0.9315], ["O", 0.34, 0.182, 0.9648], ["O", 0.3509, 0.5003, 0.9133], ["Hf", 0.6243, 0.0599, 0.7096], ["O", 0.1701, 0.3521, 0.8024], ["O", 0.7713, 0.422, 0.9091], ["O", 0.1086, 0.4571, 0.7303], ["O", 0.0008, 0.9992, 0.6262], ["O", 0.2103, 0.6577, 0.687], ["O", 0.2519, 0.6756, 0.7918], ["O", 0.0363, 0.1166, 0.687], ["Hf", 0.3699, 0.355, 0.6568], ["Sc", 0.8169, 0.7943, 0.9357], ["O", 0.5023, 0.5054, 0.626], ["Sc", 0.3113, 0.3846, 0.7676], ["Sc", 0.6384, 0.6867, 0.8155], ["O", 0.4006, 0.9462, 0.7796], ["O", 0.9796, 0.3591, 0.6791]]}, "structure_after_r2scan": {"lattice_angstrom": [[9.228, 5.328, 0.0], [-9.228, 5.328, 0.0], [0.0, 0.0, 46.352]], "sites_fractional": [["Si", 0.0006, 0.499, 0.5912], ["Si", 0.165, 0.834, 0.5911], ["Si", 0.0005, 0.9994, 0.5909], ["Si", 0.1711, 0.335, 0.5922], ["Si", 0.333, 0.6669, 0.5919], ["Si", 0.3344, 0.1693, 0.5901], ["Si", 0.5002, 0.5005, 0.5906], ["Si", 0.668, 0.833, 0.5915], ["Si", 0.4974, 0.0, 0.5909], ["Si", 0.6672, 0.3333, 0.5909], ["Si", 0.8313, 0.6645, 0.5909], ["Si", 0.8344, 0.167, 0.5931], ["C", 0.1667, 0.6675, 0.5783], ["C", 0.3318, 0.0008, 0.5775], ["C", 0.1672, 0.1675, 0.5779], ["C", 0.3341, 0.5015, 0.5777], ["C", 0.5004, 0.8336, 0.5784], ["C", 0.5011, 0.3345, 0.5774], ["C", 0.6662, 0.6667, 0.5776], ["C", 0.8335, 0.0007, 0.5783], ["C", 0.667, 0.1656, 0.5783], ["C", 0.8344, 0.4996, 0.5776], ["C", 0.9989, 0.8321, 0.5776], ["C", 0.0018, 0.3325, 0.5786], ["Si", 0.1665, 0.6667, 0.5372], ["Si", 0.3328, 0.0, 0.5368], ["Si", 0.1666, 0.167, 0.537], ["Si", 0.3333, 0.5003, 0.5371], ["Si", 0.5002, 0.8331, 0.5373], ["Si", 0.5002, 0.3336, 0.5368], ["Si", 0.6664, 0.6667, 0.5369], ["Si", 0.833, 0.0003, 0.5373], ["Si", 0.667, 0.1662, 0.5373], ["Si", 0.8337, 0.4999, 0.537], ["Si", 0.9997, 0.8329, 0.5369], ["Si", 0.0003, 0.3328, 0.5375], ["C", 0.1667, 0.5, 0.5234], ["C", 0.3333, 0.8333, 0.5234], ["C", 0.1667, 1.0, 0.5234], ["C", 0.3333, 0.3333, 0.5234], ["C", 0.5, 0.6667, 0.5234], ["C", 0.5, 0.1667, 0.5234], ["C", 0.6667, 0.5, 0.5234], ["C", 0.8333, 0.8333, 0.5234], ["C", 0.6667, 1.0, 0.5234], ["C", 0.8333, 0.3333, 0.5234], ["C", 0.0, 0.6667, 0.5234], ["C", 0.0, 0.1667, 0.5234], ["Si", 0.1667, 0.5, 0.4826], ["Si", 0.3333, 0.8333, 0.4826], ["Si", 0.1667, 1.0, 0.4826], ["Si", 0.3333, 0.3333, 0.4826], ["Si", 0.5, 0.6667, 0.4826], ["Si", 0.5, 0.1667, 0.4826], ["Si", 0.6667, 0.5, 0.4826], ["Si", 0.8333, 0.8333, 0.4826], ["Si", 0.6667, 1.0, 0.4826], ["Si", 0.8333, 0.3333, 0.4826], ["Si", 0.0, 0.6667, 0.4826], ["Si", 0.0, 0.1667, 0.4826], ["C", 0.1667, 0.6667, 0.469], ["C", 0.3333, 0.0, 0.469], ["C", 0.1667, 0.1667, 0.469], ["C", 0.3333, 0.5, 0.469], ["C", 0.5, 0.8333, 0.469], ["C", 0.5, 0.3333, 0.469], ["C", 0.6667, 0.6667, 0.469], ["C", 0.8333, 0.0, 0.469], ["C", 0.6667, 0.1667, 0.469], ["C", 0.8333, 0.5, 0.469], ["C", 0.0, 0.8333, 0.469], ["C", 0.0, 0.3333, 0.469], ["Si", 0.1667, 0.6667, 0.4282], ["Si", 0.3333, 0.0, 0.4282], ["Si", 0.1667, 0.1667, 0.4282], ["Si", 0.3333, 0.5, 0.4282], ["Si", 0.5, 0.8333, 0.4282], ["Si", 0.5, 0.3333, 0.4282], ["Si", 0.6667, 0.6667, 0.4282], ["Si", 0.8333, 0.0, 0.4282], ["Si", 0.6667, 0.1667, 0.4282], ["Si", 0.8333, 0.5, 0.4282], ["Si", 0.0, 0.8333, 0.4282], ["Si", 0.0, 0.3333, 0.4282], ["C", 1.0, 0.5, 0.4148], ["C", 0.1667, 0.8333, 0.4148], ["C", 0.0, 0.0, 0.4148], ["C", 0.1667, 0.3333, 0.4148], ["C", 0.3333, 0.6667, 0.4148], ["C", 0.3333, 0.1667, 0.4148], ["C", 0.5, 0.5, 0.4148], ["C", 0.6667, 0.8333, 0.4148], ["C", 0.5, 1.0, 0.4148], ["C", 0.6667, 0.3333, 0.4148], ["C", 0.8333, 0.6667, 0.4148], ["C", 0.8333, 0.1667, 0.4148], ["Si", 1.0, 0.5, 0.3739], ["Si", 0.1667, 0.8333, 0.3739], ["Si", 0.0, 0.0, 0.3739], ["Si", 0.1667, 0.3333, 0.3739], ["Si", 0.3333, 0.6667, 0.3739], ["Si", 0.3333, 0.1667, 0.3739], ["Si", 0.5, 0.5, 0.3739], ["Si", 0.6667, 0.8333, 0.3739], ["Si", 0.5, 1.0, 0.3739], ["Si", 0.6667, 0.3333, 0.3739], ["Si", 0.8333, 0.6667, 0.3739], ["Si", 0.8333, 0.1667, 0.3739], ["C", 0.1667, 0.6667, 0.3603], ["C", 0.3333, 0.0, 0.3603], ["C", 0.1667, 0.1667, 0.3603], ["C", 0.3333, 0.5, 0.3603], ["C", 0.5, 0.8333, 0.3603], ["C", 0.5, 0.3333, 0.3603], ["C", 0.6667, 0.6667, 0.3603], ["C", 0.8333, 0.0, 0.3603], ["C", 0.6667, 0.1667, 0.3603], ["C", 0.8333, 0.5, 0.3603], ["C", 0.0, 0.8333, 0.3603], ["C", 0.0, 0.3333, 0.3603], ["H", 0.1667, 0.6667, 0.3372], ["H", 0.3333, 0.0, 0.3372], ["H", 0.1667, 0.1667, 0.3372], ["H", 0.3333, 0.5, 0.3372], ["H", 0.5, 0.8333, 0.3372], ["H", 0.5, 0.3333, 0.3372], ["H", 0.6667, 0.6667, 0.3372], ["H", 0.8333, 0.0, 0.3372], ["H", 0.6667, 0.1667, 0.3372], ["H", 0.8333, 0.5, 0.3372], ["H", 0.0, 0.8333, 0.3372], ["H", 0.0, 0.3333, 0.3372], ["Si", 0.9999, 0.5, 0.9994], ["Si", 0.168, 0.8333, 0.9993], ["Si", 0.0007, 0.0, 0.0078], ["Si", 0.1637, 0.3344, 0.0003], ["Si", 0.3303, 0.668, 0.9995], ["Si", 0.3352, 0.1662, 0.0005], ["Si", 0.496, 0.4992, 0.9997], ["Si", 0.6666, 0.8299, 0.9988], ["Si", 0.498, 0.9985, 0.9979], ["Si", 0.6669, 0.3299, 0.999], ["Si", 0.8307, 0.6623, 0.9995], ["Si", 0.8332, 0.1691, 0.9982], ["C", 0.1655, 0.6671, 0.0136], ["C", 0.3333, 0.9997, 0.0134], ["C", 0.168, 0.1673, 0.0139], ["C", 0.3311, 0.5011, 0.0136], ["C", 0.5014, 0.8335, 0.0123], ["C", 0.5007, 0.3341, 0.013], ["C", 0.6653, 0.6648, 0.0131], ["C", 0.8322, 0.9996, 0.0124], ["C", 0.665, 0.1632, 0.013], ["C", 0.832, 0.4983, 0.0132], ["C", 0.9993, 0.8315, 0.0133], ["C", 0.9983, 0.3324, 0.0137], ["Si", 0.1668, 0.6665, 0.054], ["Si", 0.3342, 0.9999, 0.054], ["Si", 0.1675, 0.1673, 0.0552], ["Si", 0.3327, 0.5009, 0.054], ["Si", 0.5002, 0.8333, 0.0535], ["Si", 0.5009, 0.3337, 0.0539], ["Si", 0.6656, 0.6655, 0.0539], ["Si", 0.8322, 0.0, 0.0546], ["Si", 0.6662, 0.1661, 0.0536], ["Si", 0.8324, 0.499, 0.0538], ["Si", 0.0, 0.8324, 0.0549], ["Si", 0.9994, 0.3337, 0.054], ["C", 0.1667, 0.5, 0.0678], ["C", 0.3333, 0.8333, 0.0678], ["C", 0.1667, 1.0, 0.0678], ["C", 0.3333, 0.3333, 0.0678], ["C", 0.5, 0.6667, 0.0678], ["C", 0.5, 0.1667, 0.0678], ["C", 0.6667, 0.5, 0.0678], ["C", 0.8333, 0.8333, 0.0678], ["C", 0.6667, 1.0, 0.0678], ["C", 0.8333, 0.3333, 0.0678], ["C", 0.0, 0.6667, 0.0678], ["C", 0.0, 0.1667, 0.0678], ["Si", 0.1667, 0.5, 0.1086], ["Si", 0.3333, 0.8333, 0.1086], ["Si", 0.1667, 1.0, 0.1086], ["Si", 0.3333, 0.3333, 0.1086], ["Si", 0.5, 0.6667, 0.1086], ["Si", 0.5, 0.1667, 0.1086], ["Si", 0.6667, 0.5, 0.1086], ["Si", 0.8333, 0.8333, 0.1086], ["Si", 0.6667, 1.0, 0.1086], ["Si", 0.8333, 0.3333, 0.1086], ["Si", 0.0, 0.6667, 0.1086], ["Si", 0.0, 0.1667, 0.1086], ["C", 0.1667, 0.6667, 0.1222], ["C", 0.3333, 0.0, 0.1222], ["C", 0.1667, 0.1667, 0.1222], ["C", 0.3333, 0.5, 0.1222], ["C", 0.5, 0.8333, 0.1222], ["C", 0.5, 0.3333, 0.1222], ["C", 0.6667, 0.6667, 0.1222], ["C", 0.8333, 0.0, 0.1222], ["C", 0.6667, 0.1667, 0.1222], ["C", 0.8333, 0.5, 0.1222], ["C", 0.0, 0.8333, 0.1222], ["C", 0.0, 0.3333, 0.1222], ["Si", 0.1667, 0.6667, 0.163], ["Si", 0.3333, 0.0, 0.163], ["Si", 0.1667, 0.1667, 0.163], ["Si", 0.3333, 0.5, 0.163], ["Si", 0.5, 0.8333, 0.163], ["Si", 0.5, 0.3333, 0.163], ["Si", 0.6667, 0.6667, 0.163], ["Si", 0.8333, 0.0, 0.163], ["Si", 0.6667, 0.1667, 0.163], ["Si", 0.8333, 0.5, 0.163], ["Si", 0.0, 0.8333, 0.163], ["Si", 0.0, 0.3333, 0.163], ["C", 1.0, 0.5, 0.1764], ["C", 0.1667, 0.8333, 0.1764], ["C", 0.0, 0.0, 0.1764], ["C", 0.1667, 0.3333, 0.1764], ["C", 0.3333, 0.6667, 0.1764], ["C", 0.3333, 0.1667, 0.1764], ["C", 0.5, 0.5, 0.1764], ["C", 0.6667, 0.8333, 0.1764], ["C", 0.5, 1.0, 0.1764], ["C", 0.6667, 0.3333, 0.1764], ["C", 0.8333, 0.6667, 0.1764], ["C", 0.8333, 0.1667, 0.1764], ["Si", 1.0, 0.5, 0.2173], ["Si", 0.1667, 0.8333, 0.2173], ["Si", 0.0, 0.0, 0.2173], ["Si", 0.1667, 0.3333, 0.2173], ["Si", 0.3333, 0.6667, 0.2173], ["Si", 0.3333, 0.1667, 0.2173], ["Si", 0.5, 0.5, 0.2173], ["Si", 0.6667, 0.8333, 0.2173], ["Si", 0.5, 1.0, 0.2173], ["Si", 0.6667, 0.3333, 0.2173], ["Si", 0.8333, 0.6667, 0.2173], ["Si", 0.8333, 0.1667, 0.2173], ["C", 0.1667, 0.6667, 0.2309], ["C", 0.3333, 0.0, 0.2309], ["C", 0.1667, 0.1667, 0.2309], ["C", 0.3333, 0.5, 0.2309], ["C", 0.5, 0.8333, 0.2309], ["C", 0.5, 0.3333, 0.2309], ["C", 0.6667, 0.6667, 0.2309], ["C", 0.8333, 0.0, 0.2309], ["C", 0.6667, 0.1667, 0.2309], ["C", 0.8333, 0.5, 0.2309], ["C", 0.0, 0.8333, 0.2309], ["C", 0.0, 0.3333, 0.2309], ["H", 0.1667, 0.6667, 0.254], ["H", 0.3333, 0.0, 0.254], ["H", 0.1667, 0.1667, 0.254], ["H", 0.3333, 0.5, 0.254], ["H", 0.5, 0.8333, 0.254], ["H", 0.5, 0.3333, 0.254], ["H", 0.6667, 0.6667, 0.254], ["H", 0.8333, 0.0, 0.254], ["H", 0.6667, 0.1667, 0.254], ["H", 0.8333, 0.5, 0.254], ["H", 0.0, 0.8333, 0.254], ["H", 0.0, 0.3333, 0.254], ["O", 0.3335, 0.6823, 0.9639], ["O", 0.2448, 0.9813, 0.7413], ["Sc", 0.6391, 0.4844, 0.894], ["Hf", 0.8723, 0.0013, 0.6572], ["O", 0.537, 0.1404, 0.7332], ["O", 0.458, 0.8346, 0.7275], ["Sc", 0.1821, 0.0763, 0.7116], ["Sc", 0.9869, 0.5233, 0.714], ["Sc", 0.1054, 0.0186, 0.8219], ["Hf", 0.8169, 0.3471, 0.6549], ["Hf", 0.3102, 0.3238, 0.9375], ["O", 0.0315, 0.5691, 0.8439], ["Sc", 0.7952, 0.8747, 0.8708], ["O", 0.6914, 0.9793, 0.6751], ["O", 0.8675, 0.8501, 0.8329], ["O", 0.6755, 0.8234, 0.9631], ["O", 0.6652, 0.3131, 0.9639], ["O", 0.997, 0.3718, 0.903], ["O", 0.1681, 0.8336, 0.9647], ["O", 0.7814, 0.5892, 0.8047], ["O", 0.5547, 0.4501, 0.6797], ["Sc", 0.4925, 0.1675, 0.9391], ["O", 0.5885, 0.7514, 0.8529], ["O", 0.6539, 0.6811, 0.9101], ["Hf", 0.0246, 0.2528, 0.7146], ["Hf", 0.4477, 0.7657, 0.7697], ["Hf", 0.7703, 0.4314, 0.7794], ["O", 0.4728, 0.3115, 0.9158], ["O", 0.1629, 0.2145, 0.7377], ["O", 0.4597, 0.3212, 0.7482], ["O", 0.3458, 0.1744, 0.6818], ["O", 0.339, 0.1757, 0.6261], ["O", 0.48, 0.5007, 0.9644], ["Sc", 0.2684, 0.8365, 0.7104], ["Sc", 0.0624, 0.2516, 0.8824], ["Hf", 0.3232, 0.0105, 0.6529], ["O", 0.7842, 0.4496, 0.7359], ["O", 0.3301, 0.6669, 0.6275], ["O", 0.0665, 0.8378, 0.7997], ["Sc", 0.5044, 0.8368, 0.6531], ["O", 0.2588, 0.4079, 0.6828], ["Hf", 0.4163, 0.6075, 0.8759], ["O", 0.3192, 0.9992, 0.913], ["O", 0.6691, 0.8306, 0.6275], ["O", 0.2931, 0.1657, 0.7998], ["O", 0.1847, 0.1616, 0.8567], ["O", 0.8857, 0.082, 0.872], ["O", 0.8233, 0.6604, 0.626], ["Sc", 0.8684, 0.3425, 0.9393], ["O", 0.3947, 0.5734, 0.7494], ["O", 0.8414, 0.8091, 0.672], ["O", 0.4647, 0.4902, 0.8026], ["Sc", 0.1822, 0.808, 0.7725], ["O", 0.6745, 0.2374, 0.6858], ["O", 0.1099, 0.7008, 0.9078], ["O", 0.8342, 0.1713, 0.9635], ["O", 0.1935, 0.3467, 0.6278], ["O", 0.9448, 0.4336, 0.7906], ["Sc", 0.1655, 0.4966, 0.6538], ["O", 0.1537, 0.1774, 0.9119], ["Hf", 0.9465, 0.7015, 0.8344], ["O", 0.9534, 0.8921, 0.9037], ["O", 0.1543, 0.8976, 0.6822], ["O", 0.502, 0.6793, 0.6765], ["Sc", 0.979, 0.7436, 0.6571], ["Sc", 0.3325, 0.3485, 0.8319], ["Hf", 0.1585, 0.0078, 0.8904], ["O", 0.0027, 0.4925, 0.6269], ["O", 0.4851, 0.4658, 0.8637], ["O", 0.118, 0.8916, 0.854], ["Sc", 0.5893, 0.3361, 0.7136], ["Sc", 0.4877, 0.6725, 0.9393], ["O", 0.8382, 0.17, 0.629], ["O", 0.4804, 0.995, 0.9626], ["O", 0.6129, 0.2506, 0.7924], ["O", 0.8237, 0.6137, 0.8694], ["Hf", 0.431, 0.1363, 0.771], ["O", 0.8385, 0.6727, 0.9647], ["O", 0.6218, 0.8037, 0.7879], ["O", 0.2364, 0.4739, 0.8528], ["O", 0.9982, 0.4964, 0.9648], ["O", 0.822, 0.1384, 0.7275], ["O", 0.4295, 0.9496, 0.6798], ["O", 0.8907, 0.5467, 0.6755], ["O", 0.4756, 0.9898, 0.6262], ["Sc", 0.3476, 0.5903, 0.7086], ["O", 0.1684, 0.3233, 0.9659], ["O", 0.6732, 0.3337, 0.6258], ["O", 0.4195, 0.7587, 0.9076], ["O", 0.164, 0.8441, 0.6271], ["Hf", 0.1205, 0.4895, 0.8138], ["O", 0.1006, 0.7008, 0.7361], ["Sc", 0.6513, 0.641, 0.6572], ["Sc", 0.9618, 0.5308, 0.887], ["Hf", 0.2761, 0.8051, 0.9318], ["O", 0.34, 0.177, 0.965], ["O", 0.3532, 0.4944, 0.9135], ["Hf", 0.6292, 0.053, 0.7098], ["O", 0.1725, 0.3408, 0.8022], ["O", 0.7701, 0.4108, 0.9089], ["O", 0.1104, 0.4485, 0.7303], ["O", 0.9996, 0.9973, 0.6259], ["O", 0.2124, 0.6481, 0.6868], ["O", 0.2508, 0.6616, 0.7916], ["O", 0.0284, 0.1004, 0.6864], ["Hf", 0.3663, 0.3438, 0.6569], ["Sc", 0.8195, 0.7924, 0.9367], ["O", 0.4998, 0.4972, 0.6263], ["Sc", 0.3202, 0.3747, 0.7678], ["Sc", 0.6428, 0.678, 0.8152], ["O", 0.4003, 0.932, 0.7792], ["O", 0.9812, 0.3511, 0.6789]]}, "definitions": "The barrier for holes is the channel's valence edge less the insulator's, and that for electrons is the insulator's conduction edge less the channel's. By our own rule, the glass's valence edge passes over one filled level for every 20 anions, which in oxides usually puts it 0.2 to 0.7 eV under the highest, and with nitrogen can put it further. Its conduction edge passes over up to as many empty levels that are spread over fewer than ten atoms.", "run_times": ["r²SCAN and HSE06 on the channel's crystal (8 atoms): 8 s on 16 vCPUs (Intel Xeon).", "melt, quench and vibrations of the glass with PET-MAD, 6 runs (108 atoms): 1,511 to 1,806 s each on 4 vCPUs (AMD EPYC).", "r²SCAN relaxation of the glass in the DFT code, 6 runs (108 atoms): 99 to 429 s each on 16 vCPUs (AMD EPYC).", "levels of the glass in the DFT code, once with HSE06 and twice with dielectric-dependent PBE0, 6 runs (108 atoms): 391 to 631 s each on 16 vCPUs (AMD EPYC).", "melt and quench of the insulator on the channel with PET-MAD, 10 runs (280 atoms): 1,026 to 1,794 s each on 16 vCPUs (AMD EPYC, Intel Xeon).", "r²SCAN relaxation of the stack in the DFT code, 10 runs (376 atoms): 230 to 771 s each on 16 vCPUs (AMD EPYC, Intel Xeon)."]}